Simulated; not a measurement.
{"material": "amorphous Si₀.₇Be₀.₃O₁.₇ on monolayer MoS₂", "family": "amorphous insulators on monolayer channels", "design": {"channel": "MoS2", "host": "Si", "guest": "Be", "share": 0.3, "nitrogen": 0}, "what": "one periodic stack of amorphous Si₀.₇Be₀.₃O₁.₇ and monolayer MoS₂, with two interfaces", "formula": "Be15Mo12H8O89S24Si35", "method": "A stack is periodic, with one perfect trigonal prismatic sheet of 12 formula units between the two faces of a film of the insulator. The film was melted and quenched alone by the learned potential PET-MAD, with every mass set to 25 u, and four hydrogens on each face, which extra anions balance (two H₂O in an oxide). Restraints kept it within 21 Å, the anions apart, and each hydrogen on an anion near its face. That potential, with D3's dispersion, laid the sheet on the film and set the stack's height. Then r²SCAN+rVV10 relaxed its atoms for up to about eight steps at Γ, and r²SCAN at one other k-point lined up the sheet and the film's middle by the potentials at their atoms. The insulator's edges are medians over 6 cells of the glass alone, which PET-MAD quenched and r²SCAN relaxed. They are from PBE0 with 1/ε∞ of exact exchange, in one snapshot of PET-MAD's zero-point and 300 K vibrations. The sheet is cut from the 2H crystal, as r²SCAN+rVV10 relaxes that. Its edges are the free sheet's in HSE06, each moved as spin–orbit coupling moves r²SCAN's. The code is our DFT code, but for the crystal, the spin–orbit shifts and the glass's ε∞, which are VASP's.", "check_against_measurements": {"summary": "This method failed its check, against 20 barriers for holes by photoemission on MoS₂ and WS₂ of one or more layers. A change of insulator was 1.31 eV off (root mean square), where 0.5 was allowed and predicting no change gives 1.28. The values were 1.0 eV off, and the worst, one each of TiO₂ and ZnO, 2.5 eV. Three changes of channel on silica were 0.95 eV off, against 0.57. Six conduction edges by internal photoemission were from 0.4 eV too low to 1.4 eV too high. These figures are from before hydrogen was tethered to the anions in the melt. The channel's gap, which the barrier for electrons subtracts, is unchecked, as are the density, the permittivity and the bonds.", "properties": {}}, "caveats": ["The barriers rest on the dipoles of the film's faces, which the potential and the assumed amount of hydrogen set, and the standard errors leave that out. The potential feels no long-range field, and nothing keeps a film unpolarised. So a stack's barriers are for the film's middle, between faces whose own can differ by 2 eV. An insulator that is grown on a sheet may meet it quite differently, and its screening of the sheet's gap isn't included.", "A stack has a gap if r²SCAN gives it over 0.3 eV at its one k-point. The others are averaged in, and the mean is unsound if they are the majority.", "By our own rule, a cell is partly crystallised if its cations' strongest Bragg peak is over half a perfect crystal's. Glassy ones have 0.15 to 0.4 of it, and some lie between.", "The hybrid's gaps of these glasses can miss those of real films by about 2 eV either way. Silica's is 9.9 eV against a measured 8.9 (Afanas'ev and Stesmans, 2000).", "The quick quench leaves defects in some films, such as molecules of water, or silicon with under four anions."], "against_photoemission": "This very pair wasn't compared. In the check's SiO₂ on monolayer MoS₂, the insulator's conduction edge over the channel's valence edge is 1.41 eV above one group's measured value. In the check's SiO₂ on multilayer MoS₂, the insulator's conduction edge over the channel's valence edge is 0.97 eV above one group's measured value. This design may miss by another amount.", "this_stack": {"electron_barrier_ev": 2.904, "hole_barrier_ev": 4.054, "r2scan_gap_at_one_k_point_ev": 2.113}, "mean_of_all_stacks": {"electron_barrier_ev": 3.12, "hole_barrier_ev": 3.838, "percent_with_a_gap": 87.5}, "partly_crystallised": false, "strongest_bragg_peak_of_the_cations": 0.144, "closest_pair_across_without_hydrogen": {"atoms": "S–O", "angstrom": 2.93}, "hydrogens_on_no_anion": 0, "oxygens_with_two_or_more_hydrogens": 1, "silicons_with_under_four_anions": 0, "quench_ps": 14.1, "structure_from_learned_potential": {"lattice_angstrom": [[11.0, 0.0, 0.0], [-5.5, 9.526, 0.0], [0.0, 0.0, 27.555]], "sites_fractional": [["Mo", 0.1749, 0.6622, 0.0521], ["S", 0.8417, 0.3301, 0.9966], ["S", 0.8428, 0.3312, 0.1092], ["Mo", 0.3408, 0.9948, 0.0516], ["S", 0.0082, 0.6616, 0.9956], ["S", 0.0091, 0.6641, 0.1085], ["Mo", 0.1752, 0.1632, 0.0514], ["S", 0.8408, 0.8294, 0.9953], ["S", 0.8417, 0.83, 0.1081], ["Mo", 0.3421, 0.4965, 0.0521], ["S", 0.0084, 0.1641, 0.9955], ["S", 0.0083, 0.1621, 0.1082], ["Mo", 0.5076, 0.8288, 0.0521], ["S", 0.1752, 0.496, 0.9958], ["S", 0.1765, 0.4968, 0.1086], ["Mo", 0.5087, 0.3304, 0.0521], ["S", 0.1746, 0.9957, 0.995], ["S", 0.1744, 0.9961, 0.1071], ["Mo", 0.6745, 0.663, 0.0519], ["S", 0.3426, 0.3311, 0.9956], ["S", 0.3418, 0.3295, 0.1083], ["Mo", 0.8414, 0.9964, 0.0518], ["S", 0.5079, 0.6628, 0.9957], ["S", 0.5086, 0.6632, 0.1085], ["Mo", 0.6758, 0.163, 0.0532], ["S", 0.3412, 0.8282, 0.9955], ["S", 0.3411, 0.8294, 0.1084], ["Mo", 0.842, 0.4972, 0.0525], ["S", 0.5103, 0.1626, 0.997], ["S", 0.5068, 0.1627, 0.1086], ["Mo", 0.0079, 0.8288, 0.0514], ["S", 0.6755, 0.4969, 0.9958], ["S", 0.6749, 0.4976, 0.1087], ["Mo", 0.0091, 0.33, 0.0524], ["S", 0.6741, 0.997, 0.9961], ["S", 0.6746, 0.995, 0.1087], ["Be", 0.659, 0.8089, 0.537], ["Si", 0.0351, 0.374, 0.5642], ["Si", 0.0104, 0.4974, 0.2661], ["O", 0.6392, 0.2061, 0.3874], ["Be", 0.9103, 0.1798, 0.4427], ["Si", 0.1096, 0.1226, 0.4786], ["Si", 0.7641, 0.2814, 0.68], ["Si", 0.4585, 0.1881, 0.2805], ["O", 0.8479, 0.4557, 0.6858], ["O", 0.5197, 0.8026, 0.5333], ["O", 0.6294, 0.2268, 0.7146], ["O", 0.4911, 0.1464, 0.2277], ["Si", 0.5741, 0.487, 0.5123], ["Be", 0.529, 0.2747, 0.7237], ["Si", 0.1669, 0.6423, 0.7875], ["O", 0.4123, 0.3528, 0.3772], ["O", 0.4235, 0.101, 0.6247], ["O", 0.6488, 0.5695, 0.8311], ["O", 0.1466, 0.8126, 0.4587], ["Si", 0.0015, 0.808, 0.4658], ["O", 0.2165, 0.232, 0.44], ["Be", 0.1071, 0.7538, 0.3069], ["O", 0.2935, 0.2525, 0.614], ["O", 0.1924, 0.0142, 0.8421], ["O", 0.1096, 0.9295, 0.7559], ["O", 0.8838, 0.8782, 0.3455], ["O", 0.5755, 0.9758, 0.655], ["O", 0.3672, 0.1623, 0.9122], ["O", 0.017, 0.0904, 0.7143], ["O", 0.3194, 0.6835, 0.7685], ["O", 0.8928, 0.3085, 0.4403], ["Be", 0.5483, 0.0757, 0.6235], ["Be", 0.7776, 0.2276, 0.4006], ["O", 0.2845, 0.5966, 0.356], ["O", 0.0292, 0.9633, 0.4601], ["Si", 0.7819, 0.7399, 0.6568], ["O", 0.8572, 0.38, 0.7752], ["O", 0.8152, 0.1007, 0.3993], ["O", 0.3882, 0.9391, 0.5031], ["Si", 0.0094, 0.4598, 0.4614], ["Si", 0.9003, 0.5115, 0.7399], ["O", 0.5458, 0.4101, 0.7544], ["O", 0.8025, 0.9327, 0.5387], ["O", 0.104, 0.6619, 0.2649], ["O", 0.5795, 0.4705, 0.4544], ["Si", 0.5036, 0.0601, 0.3723], ["Si", 0.9539, 0.3419, 0.8101], ["O", 0.1027, 0.49, 0.8144], ["O", 0.2672, 0.6179, 0.6755], ["O", 0.6534, 0.6589, 0.5289], ["O", 0.1, 0.8843, 0.2979], ["O", 0.6724, 0.6004, 0.6849], ["Si", 0.3036, 0.6078, 0.4139], ["Si", 0.9367, 0.6112, 0.3865], ["O", 0.0143, 0.4588, 0.5192], ["O", 0.5559, 0.9411, 0.3741], ["O", 0.8888, 0.7274, 0.4162], ["O", 0.1747, 0.2307, 0.8747], ["O", 0.045, 0.081, 0.2803], ["O", 0.816, 0.588, 0.7634], ["Be", 0.5007, 0.2656, 0.8865], ["O", 0.8433, 0.4378, 0.2623], ["O", 0.705, 0.4796, 0.5384], ["O", 0.1782, 0.02, 0.2099], ["Si", 0.2414, 0.2433, 0.3815], ["O", 0.7118, 0.2384, 0.6249], ["O", 0.7097, 0.8378, 0.4197], ["O", 0.0529, 0.4233, 0.2195], ["O", 0.0653, 0.619, 0.7404], ["O", 0.1893, 0.1446, 0.5292], ["O", 0.4421, 0.0709, 0.3205], ["O", 0.4297, 0.2942, 0.8397], ["O", 0.7479, 0.9874, 0.7281], ["O", 0.7219, 0.8447, 0.6466], ["O", 0.7434, 0.6062, 0.2747], ["O", 0.4232, 0.5684, 0.4268], ["O", 0.8825, 0.2373, 0.6932], ["Si", 0.778, 0.77, 0.3851], ["Si", 0.3674, 0.631, 0.7201], ["O", 0.9254, 0.7304, 0.5147], ["O", 0.034, 0.4274, 0.3149], ["O", 0.924, 0.8213, 0.6884], ["O", 0.8973, 0.0625, 0.8791], ["Be", 0.7468, 0.1822, 0.5805], ["O", 0.8095, 0.5043, 0.3527], ["Si", 0.0458, 0.978, 0.3225], ["Si", 0.6685, 0.96, 0.4155], ["Si", 0.0556, 0.9669, 0.7064], ["O", 0.393, 0.2492, 0.697], ["Si", 0.8984, 0.13, 0.7303], ["O", 0.1764, 0.364, 0.5577], ["O", 0.8778, 0.2967, 0.862], ["Be", 0.6756, 0.5476, 0.7335], ["O", 0.1754, 0.0189, 0.6654], ["Be", 0.5321, 0.4303, 0.811], ["O", 0.0415, 0.4553, 0.6123], ["O", 0.1758, 0.2598, 0.2084], ["Si", 0.743, 0.4697, 0.2967], ["O", 0.6433, 0.6162, 0.3722], ["Si", 0.2762, 0.1677, 0.8668], ["Si", 0.8126, 0.6211, 0.8256], ["O", 0.1574, 0.081, 0.3642], ["O", 0.9474, 0.5527, 0.439], ["Si", 0.1926, 0.4545, 0.3243], ["Si", 0.5364, 0.9496, 0.5188], ["Si", 0.2723, 0.2905, 0.5604], ["Si", 0.3245, 0.1484, 0.6481], ["Si", 0.18, 0.145, 0.2425], ["O", 0.1655, 0.3216, 0.358], ["O", 0.1639, 0.7691, 0.817], ["Si", 0.6375, 0.8958, 0.6839], ["O", 0.3742, 0.0046, 0.4111], ["Be", 0.1439, 0.5381, 0.6485], ["O", 0.3556, 0.4812, 0.7286], ["O", 0.5894, 0.3361, 0.298], ["Si", 0.3142, 0.8813, 0.4514], ["Si", 0.7932, 0.6497, 0.5507], ["Si", 0.5121, 0.4989, 0.4061], ["O", 0.4218, 0.3948, 0.5346], ["O", 0.2641, 0.4657, 0.2733], ["O", 0.6502, 0.2922, 0.8948], ["O", 0.954, 0.2109, 0.7825], ["O", 0.9335, 0.7864, 0.8281], ["O", 0.9812, 0.1556, 0.4855], ["O", 0.3205, 0.2056, 0.2777], ["O", 0.6349, 0.0024, 0.468], ["O", 0.0796, 0.7005, 0.3602], ["Be", 0.8819, 0.0829, 0.5337], ["Si", 0.0987, 0.8735, 0.8108], ["Be", 0.1792, 0.3857, 0.23], ["O", 0.1589, 0.4954, 0.4404], ["O", 0.5253, 0.7533, 0.7108], ["O", 0.8955, 0.2137, 0.5636], ["O", 0.8572, 0.5299, 0.8574], ["Be", 0.804, 0.3805, 0.8727], ["O", 0.8262, 0.6977, 0.6051], ["O", 0.3462, 0.7594, 0.4345], ["O", 0.6081, 0.0705, 0.5596], ["Be", 0.4107, 0.3868, 0.7215], ["H", 0.1447, 0.9355, 0.2295], ["H", 0.4081, 0.0923, 0.2081], ["H", 0.9875, 0.3818, 0.1929], ["H", 0.6612, 0.6132, 0.2809], ["H", 0.0722, 0.1643, 0.8763], ["H", 0.642, 0.2157, 0.9143], ["H", 0.8513, 0.0039, 0.9066], ["H", 0.8699, 0.1345, 0.8777]]}, "structure_after_r2scan": {"lattice_angstrom": [[11.0, 0.0, 0.0], [-5.5, 9.526, 0.0], [0.0, 0.0, 27.555]], "sites_fractional": [["Mo", 0.2275, 0.6276, 0.0569], ["S", 0.8948, 0.2949, 0.0008], ["S", 0.8949, 0.2944, 0.1142], ["Mo", 0.3944, 0.9602, 0.056], ["S", 0.0603, 0.6271, 0.0004], ["S", 0.0616, 0.6284, 0.1139], ["Mo", 0.2281, 0.1273, 0.0569], ["S", 0.8939, 0.7936, 0.0004], ["S", 0.8954, 0.7954, 0.114], ["Mo", 0.3944, 0.4612, 0.0578], ["S", 0.0618, 0.1278, 0.0004], ["S", 0.0604, 0.1261, 0.1131], ["Mo", 0.5607, 0.7941, 0.057], ["S", 0.2282, 0.4605, 0.0006], ["S", 0.2276, 0.4621, 0.1139], ["Mo", 0.5612, 0.2949, 0.0573], ["S", 0.2263, 0.9598, 1.0], ["S", 0.2299, 0.9607, 0.1129], ["Mo", 0.7279, 0.6282, 0.0577], ["S", 0.3951, 0.2963, 0.001], ["S", 0.394, 0.2935, 0.1142], ["Mo", 0.8945, 0.9608, 0.0568], ["S", 0.5609, 0.627, 0.0008], ["S", 0.5612, 0.6286, 0.1142], ["Mo", 0.7281, 0.1276, 0.0574], ["S", 0.3941, 0.793, 0.9998], ["S", 0.3941, 0.7947, 0.1134], ["Mo", 0.8943, 0.4614, 0.0576], ["S", 0.5626, 0.1286, 0.0005], ["S", 0.5602, 0.1264, 0.1133], ["Mo", 0.0612, 0.7943, 0.0571], ["S", 0.7283, 0.4626, 0.0011], ["S", 0.7274, 0.4611, 0.1144], ["Mo", 0.0617, 0.2942, 0.0573], ["S", 0.7275, 0.9612, 0.0004], ["S", 0.7278, 0.9604, 0.1137], ["Be", 0.6405, 0.8181, 0.5357], ["Si", 0.0201, 0.3828, 0.5633], ["Si", 0.9861, 0.4989, 0.2649], ["O", 0.6185, 0.2135, 0.3856], ["Be", 0.8888, 0.1873, 0.4412], ["Si", 0.0884, 0.1299, 0.4768], ["Si", 0.7517, 0.2925, 0.6784], ["Si", 0.4387, 0.1982, 0.2777], ["O", 0.8333, 0.4661, 0.684], ["O", 0.5021, 0.8135, 0.5312], ["O", 0.6169, 0.2358, 0.7131], ["O", 0.4782, 0.1615, 0.2252], ["Si", 0.5561, 0.4939, 0.5113], ["Be", 0.5162, 0.2833, 0.7231], ["Si", 0.1592, 0.6567, 0.7832], ["O", 0.3946, 0.3579, 0.3767], ["O", 0.4121, 0.1128, 0.624], ["O", 0.6412, 0.5755, 0.8309], ["O", 0.128, 0.8222, 0.4576], ["Si", 0.982, 0.8162, 0.4643], ["O", 0.1946, 0.2407, 0.4384], ["Be", 0.0826, 0.7589, 0.3051], ["O", 0.2745, 0.2563, 0.6125], ["O", 0.181, 0.025, 0.8408], ["O", 0.0928, 0.9405, 0.7553], ["O", 0.8669, 0.8844, 0.3443], ["O", 0.5658, 0.9853, 0.6525], ["O", 0.3793, 0.1332, 0.9088], ["O", 0.0033, 0.0981, 0.7089], ["O", 0.312, 0.7022, 0.7636], ["O", 0.8695, 0.3153, 0.4401], ["Be", 0.5373, 0.0899, 0.625], ["Be", 0.7573, 0.2366, 0.3991], ["O", 0.2662, 0.6063, 0.3542], ["O", 0.0085, 0.9709, 0.4578], ["Si", 0.7683, 0.746, 0.6564], ["O", 0.8519, 0.3911, 0.7722], ["O", 0.7972, 0.1111, 0.3967], ["O", 0.3725, 0.9509, 0.5001], ["Si", 0.9898, 0.4666, 0.4603], ["Si", 0.8904, 0.5229, 0.7376], ["O", 0.5328, 0.4163, 0.7553], ["O", 0.7849, 0.94, 0.5375], ["O", 0.0741, 0.6638, 0.2636], ["O", 0.5611, 0.4793, 0.4534], ["Si", 0.484, 0.068, 0.3695], ["Si", 0.9522, 0.3549, 0.8061], ["O", 0.1006, 0.5035, 0.8087], ["O", 0.2631, 0.6307, 0.6709], ["O", 0.6334, 0.6657, 0.5284], ["O", 0.0847, 0.8942, 0.2965], ["O", 0.6594, 0.609, 0.6859], ["Si", 0.2832, 0.6142, 0.4122], ["Si", 0.9144, 0.6163, 0.3859], ["O", 0.9989, 0.4663, 0.518], ["O", 0.5368, 0.9494, 0.371], ["O", 0.8675, 0.7331, 0.4154], ["O", 0.2029, 0.24, 0.8905], ["O", 0.0233, 0.0881, 0.2795], ["O", 0.8061, 0.5971, 0.7626], ["Be", 0.5102, 0.2482, 0.8855], ["O", 0.8176, 0.4322, 0.2633], ["O", 0.6884, 0.4876, 0.5367], ["O", 0.1435, 0.0248, 0.2056], ["Si", 0.2231, 0.2515, 0.3801], ["O", 0.6962, 0.2469, 0.6235], ["O", 0.6916, 0.8469, 0.417], ["O", 0.0317, 0.429, 0.2183], ["O", 0.0552, 0.6317, 0.7365], ["O", 0.1686, 0.1503, 0.5274], ["O", 0.4258, 0.0827, 0.3176], ["O", 0.4376, 0.2925, 0.843], ["O", 0.7372, 0.9992, 0.7262], ["O", 0.7125, 0.854, 0.6452], ["O", 0.742, 0.6219, 0.277], ["O", 0.4027, 0.5745, 0.4252], ["O", 0.8703, 0.2476, 0.69], ["Si", 0.7586, 0.7766, 0.3831], ["Si", 0.3589, 0.6429, 0.7168], ["O", 0.9066, 0.7403, 0.5135], ["O", 0.0161, 0.434, 0.3138], ["O", 0.9136, 0.8271, 0.6862], ["O", 0.9246, 0.0992, 0.8885], ["Be", 0.7312, 0.1912, 0.5787], ["O", 0.7869, 0.5048, 0.353], ["Si", 0.0282, 0.9859, 0.3211], ["Si", 0.6504, 0.969, 0.4122], ["Si", 0.0425, 0.9741, 0.7045], ["O", 0.3821, 0.2618, 0.6956], ["Si", 0.8887, 0.141, 0.7266], ["O", 0.1605, 0.3713, 0.5562], ["O", 0.8853, 0.3122, 0.8591], ["Be", 0.6628, 0.5569, 0.735], ["O", 0.1661, 0.0253, 0.6651], ["Be", 0.5272, 0.4311, 0.8137], ["O", 0.0279, 0.4659, 0.6111], ["O", 0.155, 0.2694, 0.2078], ["Si", 0.7228, 0.4745, 0.2967], ["O", 0.6239, 0.6224, 0.3712], ["Si", 0.2856, 0.1645, 0.8712], ["Si", 0.8051, 0.6286, 0.8254], ["O", 0.1392, 0.0893, 0.3629], ["O", 0.9296, 0.5621, 0.4387], ["Si", 0.1764, 0.4647, 0.322], ["Si", 0.5208, 0.9611, 0.5159], ["Si", 0.2538, 0.2952, 0.5589], ["Si", 0.3117, 0.1584, 0.6475], ["Si", 0.1547, 0.1502, 0.2403], ["O", 0.1519, 0.3321, 0.3553], ["O", 0.1546, 0.7809, 0.8137], ["Si", 0.6283, 0.9063, 0.6819], ["O", 0.3529, 0.0093, 0.4078], ["Be", 0.1361, 0.5547, 0.6451], ["O", 0.3447, 0.4927, 0.7271], ["O", 0.564, 0.3505, 0.2955], ["Si", 0.2951, 0.8891, 0.4491], ["Si", 0.7746, 0.6575, 0.5495], ["Si", 0.4929, 0.5058, 0.4049], ["O", 0.4041, 0.3988, 0.5334], ["O", 0.2478, 0.4794, 0.2709], ["O", 0.6629, 0.2975, 0.8982], ["O", 0.9501, 0.2233, 0.7781], ["O", 0.9238, 0.7944, 0.8282], ["O", 0.9593, 0.1618, 0.4839], ["O", 0.2965, 0.2073, 0.2746], ["O", 0.6169, 0.0102, 0.4646], ["O", 0.0553, 0.7064, 0.3586], ["Be", 0.8638, 0.0905, 0.5328], ["Si", 0.0876, 0.8843, 0.8099], ["Be", 0.162, 0.3982, 0.2276], ["O", 0.1373, 0.5002, 0.4377], ["O", 0.518, 0.7636, 0.7087], ["O", 0.8809, 0.2226, 0.5631], ["O", 0.853, 0.5371, 0.8552], ["Be", 0.8091, 0.3913, 0.8725], ["O", 0.8075, 0.7002, 0.6043], ["O", 0.3257, 0.7655, 0.4332], ["O", 0.5964, 0.0846, 0.5552], ["Be", 0.3998, 0.3975, 0.722], ["H", 0.1187, 0.9411, 0.2245], ["H", 0.4007, 0.1058, 0.2038], ["H", 0.9672, 0.3801, 0.1917], ["H", 0.6608, 0.6259, 0.2667], ["H", 0.0989, 0.1856, 0.8913], ["H", 0.6633, 0.2277, 0.9195], ["H", 0.8659, 0.042, 0.9146], ["H", 0.8945, 0.1675, 0.881]]}, "definitions": "The barrier for holes is the channel's valence edge less the insulator's, and that for electrons is the insulator's conduction edge less the channel's. By our own rule, the glass's valence edge passes over one filled level for every 20 anions, which in oxides usually puts it 0.2 to 0.7 eV under the highest, and with nitrogen can put it further. Its conduction edge passes over up to as many empty levels that are spread over fewer than ten atoms.", "run_times": ["r²SCAN and HSE06 on the channel in our DFT code, 2 runs (3 to 12 atoms): 8 to 30 s each on 16 vCPUs (AMD EPYC, Intel Xeon).", "melt, quench and vibrations of the glass with PET-MAD, 6 runs (124 atoms): 3,229 to 3,577 s each on 4 vCPUs (AMD EPYC).", "r²SCAN relaxation of the glass in our DFT code, 6 runs (124 atoms): 152 to 653 s each on 16 vCPUs (AMD EPYC).", "levels of the glass in our DFT code, once with HSE06 and twice with dielectric-dependent PBE0, 6 runs (124 atoms): 196 to 462 s each on 16 vCPUs (AMD EPYC, Intel Xeon).", "melt and quench of the film with PET-MAD, 16 runs (147 atoms): 2,085 to 3,299 s each on 4 vCPUs (AMD EPYC).", "relaxation of the sheet on the film with PET-MAD and D3, 16 runs (183 atoms): 360 to 866 s each on 4 vCPUs (AMD EPYC).", "r²SCAN+rVV10 relaxation of the stack in our DFT code, 16 runs (183 atoms): 58 to 315 s each on 16 vCPUs (AMD EPYC, Intel Xeon)."]}